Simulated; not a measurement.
{"series": "Permittivity and gap: anatase TiO₂ with n times 2 W for Ti and 1 Ti vacancy, in the lowest arrangement found, stress-free", "what_changes": "the share", "about": "These values are gathered from the members' own records, and the series may have further members that aren't given here. A pair of members is compared in the methods that have both. The methods disagree on it if two put it in opposite orders, each by more than any stated margin, and it's otherwise too close to tell if one is within that margin. Signs are counted likewise. A percentage is null where the mean size is within the margin. Agreement between methods doesn't show that they're right.", "quantities": [{"quantity": "1000 over the mean static permittivity", "methods_and_checks": [{"for": ["n = 0"], "about": "DFT in VASP at 0 K, in small ordered cells, from structures that the learned potential PET-MAD proposed. Each functional has its own relaxations. A ferroelectric cell's permittivity is that of one frozen domain. So a dopant or strain that makes it more polar can lower it here, and yet raise it at room temperature, by bringing the Curie point nearer. No such permittivity has a check against measurements. Of the checks against measurements that bear on such cells, r²SCAN+rVV10 passed 1 and missed 2, as the members' records say."}, {"for": ["n = 1 in 16 formula units, Ti₁₃W₂O₃₂", "n = 1 in 8 formula units, Ti₅W₂O₁₆"], "about": "DFT in VASP at 0 K, in small ordered cells, from structures that the learned potential PET-MAD proposed. Each functional has its own relaxations. A ferroelectric cell's permittivity is that of one frozen domain. So a dopant or strain that makes it more polar can lower it here, and yet raise it at room temperature, by bringing the Curie point nearer. No such permittivity has a check against measurements. Of the checks against measurements that bear on such cells, r²SCAN+rVV10 passed 1 and missed 3, as the members' records say. It missed the check of changes with doping and alloying. A doped cell is one arrangement in one shape of cell, either of which can decide the sign of a change."}], "members": [{"member": "n = 0", "r²SCAN+rVV10": 21.0, "PBEsol": 19.3, "LDA": 22.4}, {"member": "n = 1 in 16 formula units, Ti₁₃W₂O₃₂", "note": "By formal charges, its ions' shifts give a polarisation in µC/cm² of 2.7 in r²SCAN+rVV10, 2.9 in PBEsol and 2.6 in the LDA.", "r²SCAN+rVV10": 21.8, "PBEsol": 19.7, "LDA": 23.4}, {"member": "n = 1 in 8 formula units, Ti₅W₂O₁₆", "note": "By formal charges, its ions' shifts give a polarisation in µC/cm² of 5.1 in r²SCAN+rVV10, 5.5 in PBEsol and 5.4 in the LDA. Its own record lists a doubt.", "r²SCAN+rVV10": 24.8, "PBEsol": 23.2, "LDA": 24.6}], "agreement": {"margin": 0.4, "all methods": {"on_each_member's_sign": {"agree": 3, "disagree": 0}, "on_each_pair's_order": {"agree": 2, "disagree": 0, "too_close_to_tell": 1}}, "PBEsol against r²SCAN+rVV10": {"on_each_member's_sign": {"agree": 3, "disagree": 0}, "on_each_pair's_order": {"agree": 2, "disagree": 0, "too_close_to_tell": 1}, "mean_difference": -1.8, "mean_absolute_difference_as_percent_of_the_mean_size": 8.0, "mean_absolute_difference_in_changes_between_members_as_percent_of_their_mean_size": 13.2}, "LDA against r²SCAN+rVV10": {"on_each_member's_sign": {"agree": 3, "disagree": 0}, "on_each_pair's_order": {"agree": 3, "disagree": 0}, "mean_difference": 0.933, "mean_absolute_difference_as_percent_of_the_mean_size": 4.7, "mean_absolute_difference_in_changes_between_members_as_percent_of_their_mean_size": 47.4}}}, {"quantity": "the permittivity between fields of ±1 MV/cm along the most polarisable axis", "methods_and_checks": [{"for": ["n = 0"], "about": "DFT in VASP at 0 K, in small ordered cells, from structures that the learned potential PET-MAD proposed. Each functional has its own relaxations. Of the checks against measurements that bear on such cells, r²SCAN+rVV10 passed none and missed 1, as the members' records say."}, {"for": ["n = 1 in 16 formula units, Ti₁₃W₂O₃₂", "n = 1 in 8 formula units, Ti₅W₂O₁₆"], "about": "DFT in VASP at 0 K, in small ordered cells, from structures that the learned potential PET-MAD proposed. Each functional has its own relaxations. Of the checks against measurements that bear on such cells, r²SCAN+rVV10 passed none and missed 1, as the members' records say. A doped cell is one arrangement in one shape of cell, either of which can decide the sign of a change."}], "members": [{"member": "n = 0", "r²SCAN+rVV10": 57.3, "PBEsol": 62.6, "LDA": 53.1}, {"member": "n = 1 in 16 formula units, Ti₁₃W₂O₃₂", "r²SCAN+rVV10": 56.1, "PBEsol": 62.2, "LDA": 51.9}, {"member": "n = 1 in 8 formula units, Ti₅W₂O₁₆", "note": "Its own record lists a doubt.", "r²SCAN+rVV10": 54.9, "PBEsol": 64.6, "LDA": 52.4}], "agreement": {"margin": 1.6, "all methods": {"on_each_member's_sign": {"agree": 3, "disagree": 0}, "on_each_pair's_order": {"agree": 0, "disagree": 1, "too_close_to_tell": 2}}, "PBEsol against r²SCAN+rVV10": {"on_each_member's_sign": {"agree": 3, "disagree": 0}, "on_each_pair's_order": {"agree": 0, "disagree": 1, "too_close_to_tell": 2}, "mean_difference": 7.03, "mean_absolute_difference_as_percent_of_the_mean_size": 12.5, "mean_absolute_difference_in_changes_between_members_as_percent_of_their_mean_size": null}, "LDA against r²SCAN+rVV10": {"on_each_member's_sign": {"agree": 3, "disagree": 0}, "on_each_pair's_order": {"agree": 0, "disagree": 0, "too_close_to_tell": 3}, "mean_difference": -3.63, "mean_absolute_difference_as_percent_of_the_mean_size": 6.5, "mean_absolute_difference_in_changes_between_members_as_percent_of_their_mean_size": null}}}, {"quantity": "the gap, in eV", "methods_and_checks": [{"for": ["n = 0"], "about": "DFT in VASP at 0 K, in small ordered cells, from structures that the learned potential PET-MAD proposed. Each functional has its own relaxations, but for the hybrids and any G₀W₀, which are on the r²SCAN+rVV10 structures. Of the checks against measurements that bear on such cells, HSE06 passed 1 and missed none, as the members' records say."}, {"for": ["n = 1 in 16 formula units, Ti₁₃W₂O₃₂", "n = 1 in 8 formula units, Ti₅W₂O₁₆"], "about": "DFT in VASP at 0 K, in small ordered cells, from structures that the learned potential PET-MAD proposed. Each functional has its own relaxations, but for the hybrids and any G₀W₀, which are on the r²SCAN+rVV10 structures. Of the checks against measurements that bear on such cells, HSE06 passed 1 and missed none, as the members' records say. A doped cell is one arrangement in one shape of cell, either of which can decide the sign of a change."}], "members": [{"member": "n = 0", "r²SCAN+rVV10": 2.55, "PBEsol": 2.14, "LDA": 2.11, "HSE06": 3.69, "dielectric-dependent hybrid": 3.5, "G₀W₀": 3.91}, {"member": "n = 1 in 16 formula units, Ti₁₃W₂O₃₂", "r²SCAN+rVV10": 2.31, "PBEsol": 1.92, "LDA": 1.87, "HSE06": 3.43, "dielectric-dependent hybrid": 3.33}, {"member": "n = 1 in 8 formula units, Ti₅W₂O₁₆", "note": "Its own record lists a doubt.", "r²SCAN+rVV10": 2.14, "PBEsol": 1.78, "LDA": 1.64, "HSE06": 3.23, "dielectric-dependent hybrid": 3.24}], "agreement": {"margin": 0.02, "all methods": {"on_each_member's_sign": {"agree": 3, "disagree": 0}, "on_each_pair's_order": {"agree": 3, "disagree": 0}}, "PBEsol against r²SCAN+rVV10": {"on_each_member's_sign": {"agree": 3, "disagree": 0}, "on_each_pair's_order": {"agree": 3, "disagree": 0}, "mean_difference": -0.387, "mean_absolute_difference_as_percent_of_the_mean_size": 16.6, "mean_absolute_difference_in_changes_between_members_as_percent_of_their_mean_size": 12.2}, "LDA against r²SCAN+rVV10": {"on_each_member's_sign": {"agree": 3, "disagree": 0}, "on_each_pair's_order": {"agree": 3, "disagree": 0}, "mean_difference": -0.46, "mean_absolute_difference_as_percent_of_the_mean_size": 19.7, "mean_absolute_difference_in_changes_between_members_as_percent_of_their_mean_size": 14.6}, "HSE06 against r²SCAN+rVV10": {"on_each_member's_sign": {"agree": 3, "disagree": 0}, "on_each_pair's_order": {"agree": 3, "disagree": 0}, "mean_difference": 1.12, "mean_absolute_difference_as_percent_of_the_mean_size": 47.9, "mean_absolute_difference_in_changes_between_members_as_percent_of_their_mean_size": 12.2}, "dielectric-dependent hybrid against r²SCAN+rVV10": {"on_each_member's_sign": {"agree": 3, "disagree": 0}, "on_each_pair's_order": {"agree": 3, "disagree": 0}, "mean_difference": 1.02, "mean_absolute_difference_as_percent_of_the_mean_size": 43.9, "mean_absolute_difference_in_changes_between_members_as_percent_of_their_mean_size": 36.6}}}]}